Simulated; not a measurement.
{"formula": "Ti3SiN", "space_group": "Cmcm", "property": "vacancy", "of": {"defect": "N vacancy", "charge": 0}, "method": {"name": "r²SCAN supercell, relaxed in a fixed cell", "program": "dft", "known_error": "In 25 pure metals the vacancy's energy was 0.3 eV from the measured one on average and up to 1.1 eV off; no alloy or metallic compound was checked, and of magnetic compounds only two oxides, whose O vacancies were 0.3 and 0.9 eV too high."}, "notes": ["It is in a supercell of 60 atoms that repeats every 9.4 Å.", "In the compound the chemical potential of N is at most its element's, and wherever it is lower, the vacancy costs less by as much."], "values": {"formation_energy_with_its_atom_put_in_its_element_eV": 4.7, "the_same_with_no_atom_moved_eV": 4.95, "element_as": "N₂ molecules", "change_of_net_moment_muB": 0.0}, "structure": {"cell": {"a": 3.123, "b": 10.369, "c": 8.037}, "sites": [["Ti", "4c", 0, 0.0503, 0.25], ["Ti", "8f", 0, 0.37, 0.0483], ["Si", "4c", 0, 0.7458, 0.25], ["N", "4a", 0, 0, 0]], "relaxed_in": "r²SCAN", "starting_structure": "a calculated one, made by putting other elements into a structure from the Materials Project or the Crystallography Open Database and relaxing it with the learned potential PET-OMat"}, "ground_state": {"method": "r²SCAN", "program": "dft", "energy_above_hull_meV_per_atom": 0, "magnetic_order": "none"}, "notes_on_the_results": {"notes": ["Relaxing moves the nearest atoms: 6 Ti by between 0.06 Å inwards and 0.09 Å outwards.", "A learned potential (PET-OMat) gave DFT its first guess, and found no other low minimum by pushing the atoms around this vacancy."]}, "run_times": {"this_property": ["The learned potential PET-OMat, relaxations of a supercell with a vacancy (59 atoms, 1 defect position): 40 s on 16 vCPUs (AMD EPYC).", "r²SCAN relaxation in a fixed cell, 2 runs (3×3×3 k-mesh): 30 s (59 atoms, 5 steps) and 31 s (60 atoms, 4 steps) on 16 vCPUs (Intel Xeon).", "r²SCAN single point, 5 runs: from 11 s (10 atoms, 1,080 k-points) to 96 s (59 atoms, 180 k-points) on 16 vCPUs (Intel Xeon), summing to 3.8 min.", "r²SCAN single point (10 atoms, 162 k-points): 13 s on 4 vCPUs (Intel Xeon).", "Together these used 88 vCPU-minutes.", "Its runs, timed or not, include those on the perfect crystal, but not any shared ones behind its element's energy."]}}